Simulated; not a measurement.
{"formula": "Cs2NaIrH6", "space_group": "P-3m1", "property": "relaxed structure and formation energy", "method": {"name": "r²SCAN", "program": "dft", "known_error": "On compounds other than oxides and halides in our tests, it missed measured formation enthalpies by 0.06 eV per atom and volumes by 1.6% on average. Its competing phases and elements may have used any of our builds. Put on one zero, their energies agreed within 0.13 meV per atom in nine of ten, but about one magnetic run in fifty ended in another state."}, "notes": ["A learned potential took the relaxation's first steps, and DFT finished it. No distortion of lower symmetry was looked for, except any that an order of spins or orbitals brings, so the crystal may be unstable against one.", "The values with spin–orbit coupling rest on a further run, with no atom moved. All the others leave it out.", "The hull is built from a list of measured and predicted phases of these elements, in the same method. Most of those were relaxed by a learned potential and then loosely by DFT, which in a few left the potential's cell as it was.", "In our tests the cohesive energies of 22 transition metals missed by 0.4 eV per atom on average, and a compound carries its elements' errors in proportion.", "The formation energy leaves out zero-point energy, which matters with so much hydrogen.", "The formation energy is relative to bcc Cs, bcc Na, fcc Ir and H₂ molecules.", "Our list of phases has no other structure of this formula, so none was compared.", "The gap in r²SCAN is typically 20 to 30% too narrow, by our tests.", "With spin–orbit coupling a gap in r²SCAN is usually too narrow, so it needn't be nearer the real one than the gap without."], "values": {"formation_energy_eV_per_atom": -0.462, "energy_above_hull_meV_per_atom": 0, "cohesive_energy_eV_per_atom": 2.82, "band_gap_eV": 3.02, "gap_is_direct": true, "least_direct_gap_eV": 3.02, "density_g_per_cm3": 4.15, "volume_Å3_per_atom": 19.49, "magnetic_order": "none", "formation_energy_with_spin_orbit_eV_per_atom": -0.461, "band_gap_with_spin_orbit_eV": 2.67, "least_direct_gap_with_spin_orbit_eV": 2.7, "dimensions_of_bonding": 3, "is_polar": false, "nearest_neighbours_Å": {"Ir–H": 1.69, "Na–H": 2.32, "Cs–H": 3.09}, "neighbours": {"Cs": "9 H (3 at 3.09 and 6 at 3.21 Å)", "Na": "6 H at 2.32 Å", "Ir": "6 H at 1.69 Å [IrH₆ octahedron]", "H": "1 Ir at 1.69 Å, 1 Na at 2.32 Å and 3 Cs (1 at 3.09 and 2 at 3.21 Å)"}, "shortest_distances_of_other_pairs_Å": {"Na–Ir": 2.8, "Cs–Ir": 3.83}, "lowest_mixture_of_other_formulas": [{"formula": "Cs3IrH6", "space_group": "Fm-3m", "share_of_atoms": 0.667, "formation_energy_eV_per_atom": -0.442, "structure_is_from": "OQMD"}, {"formula": "Na3IrH6", "space_group": "Pnma", "share_of_atoms": 0.333, "formation_energy_eV_per_atom": -0.468, "structure_is_from": "the Materials Project"}], "energy_above_that_mixture_meV_per_atom": -11}, "structure": {"cell": {"a": 6.338, "c": 5.601}, "sites": [["Cs", "2d", "1/3", "2/3", 0.2954], ["Na", "1a", 0, 0, 0], ["Ir", "1b", 0, 0, 0.5], ["H", "6i", 0.1269, 0.8731, 0.6694]], "relaxed_in": "r²SCAN", "before_relaxation": {"source": "a guess, made by putting other elements into another crystal's structure, and relaxing or resizing it with learned potentials", "space_group": "P-3m1", "cell": {"a": 6.366, "c": 5.556}, "sites": [["Cs", "2d", "1/3", "2/3", 0.2844], ["Na", "1a", 0, 0, 0], ["Ir", "1b", 0, 0, 0.5], ["H", "6i", 0.1274, 0.8726, 0.667]]}}, "notes_on_the_results": {"notes": ["Through its 6 H, Na shares faces with 2 Ir. Through its 6 H, Ir shares faces with 2 Na. That count leaves out Cs.", "The relaxed crystal is itself among the listed phases, one built by analogy with a form of Cs₂NaCoH₆.", "No moments survive from a start with parallel spins.", "The band gap is direct, at Γ."]}, "run_times": {"relaxation_and_ground_state": ["The learned potential PET-MAD, first guess at the structure, which DFT may not use (10 atoms): 14 s on 4 vCPUs (Intel Xeon).", "r²SCAN single point, 3 runs (10 atoms): from 4 s (36 k-points) to 8 s (48 k-points, spin-polarised) on 4 vCPUs (AMD EPYC), summing to 19 s.", "r²SCAN relaxation (10 atoms, 48 k-points, 5 steps): 9 s on 4 vCPUs (AMD EPYC).", "r²SCAN single point with band energies, 2 runs (10 atoms, 4×4×4 k-mesh): 5 s (bands at 3 k-points) and 8 s (bands at 51 k-points) on 4 vCPUs (AMD EPYC).", "r²SCAN+SOC single point with band energies (10 atoms, 36 k-points, bands at 7 k-points): 7 s on 4 vCPUs (AMD EPYC).", "r²SCAN+SOC single point with band energies (10 atoms, 36 k-points, with a search for the band edges over many further k-points): 5 s on 16 vCPUs (AMD EPYC).", "Together these used 5.5 vCPU-minutes."]}}